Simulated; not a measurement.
{"formula": "Mg2Rh5InSi2", "space_group": "P4/mbm", "property": "relaxed structure and formation energy", "method": {"name": "r²SCAN", "program": "dft", "known_error": "On alloys and other crystals with few anions or none in our tests, it missed measured formation enthalpies by 0.05 eV per atom and volumes by 1.5% on average. Its competing phases and elements may have used any of our builds. Put on one zero, their energies agreed within 0.13 meV per atom in nine of ten, but about one magnetic run in fifty ended in another state."}, "notes": ["A learned potential took the relaxation's first steps, and DFT finished it. No distortion of lower symmetry was looked for, except any that an order of spins or orbitals brings, so the crystal may be unstable against one.", "The hull is built from a list of measured and predicted phases of these elements, in the same method. Most of those were relaxed by a learned potential and then loosely by DFT, which in a few left the potential's cell as it was.", "In our tests the cohesive energies of 22 transition metals missed by 0.4 eV per atom on average, and a compound carries its elements' errors in proportion.", "The states at the Fermi level are averaged over about 0.1 eV.", "A label such as Rh1 counts that element's sites, in the structure's order.", "Our list of phases has no other structure of this formula, so none was compared."], "values": {"formation_energy_eV_per_atom": -0.742, "energy_above_hull_meV_per_atom": 6, "cohesive_energy_eV_per_atom": 4.98, "band_gap_eV": 0.0, "states_at_fermi_level_per_eV_per_atom": 0.29, "unenhanced_sommerfeld_coefficient_mJ_per_K2_per_mol_of_atoms": 0.69, "density_g_per_cm3": 7.98, "volume_Å3_per_atom": 15.27, "magnetic_order": "none", "dimensions_of_bonding": 3, "is_polar": false, "nearest_neighbours_Å": {"Rh–Si": 2.32, "Mg–Si": 2.72, "Rh–In": 2.72}, "neighbours": {"Mg": "3 Si (1 at 2.72 and 2 at 2.90 Å), 10 Rh (2 at 2.86, 4 at 2.98 and 4 at 3.09 Å) and 2 Mg at 3.32 Å", "Rh1": "4 Si at 2.40 Å, 4 Rh at 2.85 Å and 4 Mg at 2.86 Å", "Rh2": "2 Si at 2.32 Å (91° apart), 2 In at 2.72 Å, 4 Rh (1 at 2.85, 1 at 2.91 and 2 at 3.05 Å) and 4 Mg (2 at 2.98 and 2 at 3.09 Å)", "In": "8 Rh at 2.72 Å [cube]", "Si": "6 Rh (4 at 2.32 and 2 at 2.40 Å) and 3 Mg (1 at 2.72 and 2 at 2.90 Å)"}, "shortest_distances_of_other_pairs_Å": {"In–In": 3.32, "Si–Si": 3.32, "Mg–In": 3.55, "In–Si": 3.78}, "lowest_mixture_of_other_formulas": [{"formula": "MgRh2Si", "space_group": "Fm-3m", "share_of_atoms": 0.587, "formation_energy_eV_per_atom": -0.799, "structure_is_from": "the Materials Project"}, {"formula": "MgRh3In2", "space_group": "P-3m1", "share_of_atoms": 0.24, "formation_energy_eV_per_atom": -0.603, "structure_is_by_analogy": true}, {"formula": "MgRh6Si4", "space_group": "P-6m2", "share_of_atoms": 0.147, "formation_energy_eV_per_atom": -0.847, "structure_is_from": "Alexandria"}, {"formula": "RhIn3", "space_group": "P4_2/mnm", "share_of_atoms": 0.027, "formation_energy_eV_per_atom": -0.392, "structure_is_from": "the Materials Project"}], "energy_above_that_mixture_meV_per_atom": 6}, "structure": {"cell": {"a": 9.591, "c": 3.321}, "sites": [["Mg", "4g", 0.172, 0.672, 0], ["Rh", "2c", 0, 0.5, 0.5], ["Rh", "8j", 0.0735, 0.2122, 0.5], ["In", "2a", 0, 0, 0], ["Si", "4g", 0.3727, 0.8727, 0]], "relaxed_in": "r²SCAN", "before_relaxation": {"source": "a calculated one from the Alexandria database", "space_group": "P4/mbm", "cell": {"a": 9.686, "c": 3.341}, "sites": [["Mg", "4g", 0.1723, 0.6723, 0], ["Rh", "2c", 0, 0.5, 0.5], ["Rh", "8j", 0.0735, 0.212, 0.5], ["In", "2a", 0, 0, 0], ["Si", "4g", 0.3731, 0.8731, 0]]}}, "notes_on_the_results": {"notes": ["The formation energy is relative to hcp Mg, fcc Rh, tetragonal In and diamond Si.", "The relaxed crystal is itself among the listed phases, one from Alexandria.", "No lower state came from starting with parallel spins.", "Its electrons could fill whole bands, but these overlap the next by at least 1.07 eV."]}, "run_times": {"relaxation_and_ground_state": ["The learned potential PET-MAD, first guess at the structure, which DFT may not use (20 atoms): 13 s on 4 vCPUs (AMD EPYC).", "r²SCAN single point, 4 runs (20 atoms): from 17 s (108 k-points, light settings) to 34 s (108 k-points, spin-polarised, light settings) on 4 vCPUs (AMD EPYC), summing to 1.8 min.", "r²SCAN single point (20 atoms, 288 k-points): 14 s on 16 vCPUs (AMD EPYC).", "r²SCAN relaxation (20 atoms, 126 k-points, 6 steps): 13 s on 16 vCPUs (AMD EPYC).", "r²SCAN single point with band energies (20 atoms, 144 k-points, bands at 102 k-points): 18 s on 16 vCPUs (AMD EPYC).", "Together these used 20 vCPU-minutes."]}}